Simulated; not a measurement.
{"title": "A matched pair for the selective deposition of Mo: MoCl₅, with FC₆H₄NH₂ as the inhibitor, on Mo(110) and on Si₃N₄", "precursor": "MoCl₅ [molybdenum pentachloride]", "inhibitor": "FC₆H₄NH₂ [4-fluoroaniline]", "series": ["Selective deposition: MoCl₅ [molybdenum pentachloride], after each inhibitor, on two surfaces. The first is bare Mo(110), and the second is amorphous Si₃N₄ with 4.3 NH₂ and 4.3 NH per nm²"], "method": "Plane-wave PAW DFT, on periodic slabs. Learned potentials quenched any glass and proposed the poses and paths, and r²SCAN+rVV10 refined the lowest, so it gives the structures, bond lengths and charges. The other functionals' energies are single points on those structures, with hybrids only where the slab has a gap. A lower pose or path may exist, and only a few sorts of first reaction were searched. On a layer those were up to three sorts at what is left of the surface, and one attack on the inhibitor.", "known_errors": "Such calculations failed our test of whether they predict a measured selectivity. A kinetic rule, which we fixed beforehand, turned their energies into a call of growth on one surface, on the other, or with no selectivity. It was right for 22 of 50 published cases (44%), where always saying “no selectivity” is right for 25. Of the 25 selective cases it got 6 and had 3 backwards, and it called 9 of the other 25 selective. Where all the functionals agreed it was right for 19 of 38. On 24 further cases it got 11, as does that same guess. This tests the slabs, the energies and that rule together, and says nothing of any one energy's accuracy. The simpler comparisons of rates that are given here weren't tested themselves, and neither they nor the methods' agreement should be read as a forecast of whether or where a film grows. Each surface is one small, ideal patch, which is taken to stay as it is. A rate is that of the most reactive site that was found, however scarce, so a face with few such sites can seem as reactive as one with many. Steps, grain boundaries, dirt, later reactions, the precursor's decomposition in the gas and the growth of nuclei are left out, so a ratio of first steps' rates isn't a film's selectivity. This method's transition states missed our check against measurements: r²SCAN+rVV10 put 18 of 19, mostly of small molecules on silicon and metals, lower against the gas than experiments do, and was off by 0.38 eV on average (76% of their mean size, or 3.7 decades in a rate at 250 °C), and rev-vdW-DF2 by 0.30 eV (59%). A second check judged r²SCAN+rVV10's mean errors by pass marks that we fixed beforehand. Its measurements are mostly of small molecules, and its desorptions mostly of weakly bound ones, near 200 K. The 55 free-energy barriers to desorption from metals were 22% off, mostly too high, which passes, but is no better than guessing one value for all (rev-vdW-DF2 was 30% off, mostly too low, and misses). Without Au and Ag r²SCAN+rVV10's error is 32%, which would miss. The 31 on bare oxides and graphite were 18% off, which passes (rev-vdW-DF2 was 29% off, and misses). The 20 prefactors of desorption were 1.5 decades off, mostly too high, which only just passes, but is no better than guessing one value for all. The 16 free-energy barriers to a first reaction on metals were 26% off, mostly too low, which misses (rev-vdW-DF2 was 26% off, mostly too low, and misses). The 14 free-energy barriers to a layer's decomposition on metals were 51% off, mostly too high, which misses, and is no better than guessing one value for all (rev-vdW-DF2 was 50% off, and misses). The worst was four times too high, in a perfect layer that left its fragments no free site, and 3 more layers gave no value. The 10 chances that a precursor reacts at a collision were 4.2 decades off, too high in 8, which misses, and is no better than guessing one value for all (rev-vdW-DF2 was 4.0 decades off, too high in 8, and misses). About half of those references are our estimates from the dose that saturates a face, whereas the calculation is for its best site. The 12 chances that H₂ or CH₄ reacts at a collision with a metal were 1.6 decades off, too high in 12, which passes (rev-vdW-DF2 was 1.0 decades off, too high in 10, and passes). The 43 full layers' densities were 27% off, which misses. On metals the outcome was right for 42 of 43 molecules that react on heating, and 18 of 27 that leave whole, which misses. Another 5 of its slowest cases hadn't ended. No rate was checked for a precursor of Mo, Ru or Hf, on a native oxide, or for any precursor on a layer. The Si₃N₄ slab isn't in its lowest form. The values here count from the slab as it was prepared, unless they say otherwise.", "definitions": "Energies are electronic ones, in eV, with no zero-point term. A binding energy, a top and a reaction energy count from the surface and the molecule apart, and are negative where they lie lower. A reaction's top is its highest saddle, or what stands in for one, and its products may lie higher still. Its barrier is that top above the whole molecule's bound state, as it's given. No barrier was searched between that state and the gas or a path's start, so the desorption barrier is taken as the binding's size. A reaction's values are those of the site where its path was followed, and its product may lie lower at another. A table of the fastest reaction's rates takes each method's own fastest at each temperature. But on a layer each reaction's way in from the gas was followed too, and gives the top where it's the harder step. A star marks what is bound to the surface, and ·H a molecule or ligand that has taken up a hydrogen.", "rates": {"about": "Rates are by transition-state theory, from each named method's energies on r²SCAN+rVV10's structures, with a value for each temperature. The spread is the range of the methods' logarithms. rev-vdW-DF2 and optB88-vdW are close kin, so their agreement shows little. Gases are ideal, with their translation, rigid rotation, symmetry number and spin. Calculated vibrations are r²SCAN+rVV10's harmonic ones, of the whole molecule and of the surface's light atoms that it engages. A small imaginary one counts as real, and any under 50 cm⁻¹ is raised to that. Vibrations from the clean face are r²SCAN+rVV10's harmonic ones for the same sort of state without the inhibitor, so they leave out any entropy that crowding takes. Estimated vibrations come from a rule of ours, which turns a gas's rigid motions into soft vibrations and is fitted to calculated ones, so their prefactors are only typical ones. On 919 calculated states, most of them outside that fit, it misses the free energy's thermal part by 12% on average (about 13-fold in a rate at 280 °C), and by far more with bulky ligands, so it's shifted to match a like calculated state where there is one. Every site is taken to cover 0.2 nm², to match the calculated one, to ignore its neighbours and to trap each molecule that strikes it while it's empty. Desorption follows from that by detailed balance. “At once” marks a constant over kT/h, about 10¹³ s⁻¹, where this theory fails and no spread is given. A reaction's rate is how fast an unreacted site is converted for good, if that were its only reaction. A product can fall back until its by-product leaves, or until a further step uses it up, which is assumed to take a second. Only the time that a site spends unreacted is counted, so a rate can exceed that step's. A reaction with no barrier, whose product lies below the bound molecule, is taken straight from the gas, with no wait as that molecule, so its rate is an upper limit. An H atom that splits off an arriving molecule on a metal is assumed not to return. The rate includes the wait for a molecule, so it can't exceed the collisions, and methods that all reach that limit may still differ on the barrier. Tunnelling, other conformers and a weakly bound molecule's free gliding are left out, so the spread isn't the whole error. These are single steps on an ideal face, and not rates of growth.", "celsius": [250, 400, 550], "pressures_Pa": {"inhibitor": 100}}, "surfaces": {"Mo(110)": {"is": "bare Mo(110)", "work_function_eV": {"r²SCAN+rVV10": 4.74}}, "Si₃N₄": {"is": "amorphous Si₃N₄ with 4.3 NH₂ and 4.3 NH per nm²", "note": "This is one patch of 1.2 nm² of one glass, whose sites differ from each other and from other patches'. Its top has tetrahedra that share an edge, which may be unusually reactive.", "slab's_band_edges_from_the_vacuum_eV": {"r²SCAN+rVV10": {"highest_filled": -4.53, "lowest_empty": -0.76}, "HSE06-D3(BJ)": {"highest_filled": -5.15, "lowest_empty": -0.75}}}}, "precursor_on_the_clean_surfaces": {"Mo(110)": {"cell": "1.12 nm², 64 atoms before the gas, 3×3 k-points and 510 eV", "doubts": ["Some of these results are doubtful; see the notes after them."], "whole_molecule": {"held_by": "4 bonds between its Mo and the face's Mo and 8 bonds between its Cl and the face's Mo", "shortest_distances_Å": {"its Mo to the face's Mo": 2.58, "its Cl to the face's Mo": 2.41}, "its_most_stretched_bond": "Mo–Cl, by 16%", "bader_charge_of_the_bound_molecule_e": -1.8, "binding_energy_eV": {"r²SCAN+rVV10": -6.78, "rev-vdW-DF2": -6.31, "optB88-vdW": -6.23, "spread": "0.55 eV (8%)"}, "vibrations": "calculated", "desorption": {"log10_prefactor_per_second_at_400_C": 17.4, "log10_rate_constant_per_second": {"r²SCAN+rVV10": [-46.6, -32.3, -23.3], "rev-vdW-DF2": [-42.0, -28.8, -20.4], "optB88-vdW": [-41.3, -28.2, -19.9], "spread": [5.3, 4.1, 3.4]}}}, "fastest_reaction_by_r²SCAN+rVV10_at_400_C": {"equation": "MoCl₅ → MoCl₄* + Cl*", "doubts": ["Some of these results are doubtful; see the notes after them."], "sort": "scission of its Mo–Cl bond", "bader_charge_of_the_gas's_atoms_at_its_end_e": -2.19, "reaction_energy_eV": {"r²SCAN+rVV10": -7.56, "rev-vdW-DF2": -6.98, "optB88-vdW": -6.85, "spread": "0.71 eV (9%)"}, "vibrations": "calculated", "notes_on_the_results": {"doubts": ["No barrier was found on the path to its product, so its rate is an upper limit."]}}, "notes_on_the_results": {"doubts": ["The search for poses also met a reacted state (MoCl₅ → MoCl₃* + Cl* + Cl*) at about -7.7 eV in r²SCAN+rVV10, below the bound molecule and every product on the surface that is given. No path to it is given, so the molecule may be held more firmly than these values and rates suggest."]}}, "Si₃N₄": {"cell": "1.16 nm², 105 atoms before the gas, 1×1 k-points and 510 eV", "doubts": ["Some of these results are doubtful; see the notes after them."], "whole_molecule": {"held_by": "1 bond between its Mo and the face's N and 2 hydrogen bonds between its Cl and the face's H", "shortest_distances_Å": {"its Mo to the face's N": 1.88, "its Cl to the face's H": 2.08}, "its_most_stretched_bond": "Mo–Cl, by 10%", "bader_charge_of_the_bound_molecule_e": -0.68, "binding_energy_eV": {"r²SCAN+rVV10": -2.49, "rev-vdW-DF2": -2.27, "optB88-vdW": -2.47, "HSE06-D3(BJ)": -2.83, "spread": "0.56 eV (22%)"}, "vibrations": "calculated", "desorption": {"log10_prefactor_per_second_at_400_C": 18.3, "log10_rate_constant_per_second": {"r²SCAN+rVV10": [-4.3, 0.8, 3.9], "rev-vdW-DF2": [-2.2, 2.4, 5.2], "optB88-vdW": [-4.1, 0.9, 4.1], "HSE06-D3(BJ)": [-7.5, -1.8, 1.9], "spread": [5.3, 4.2, 3.3]}}}, "fastest_reaction_by_r²SCAN+rVV10_at_400_C": {"equation": "N–H* + MoCl₅ → N–MoCl₄* + HCl", "sort": "exchange of its Cl with the face's N–H", "lengths_at_its_top_Å": {"N–H, parting": 3.25, "Mo–Cl, parting": 3.53, "Mo–N, forming": 1.92}, "vibrations": "calculated", "log10_prefactor_per_second_at_400_C": 12.4, "notes_on_the_results": {"doubts": ["At its path's end the HCl has given its proton to another atom, so its desorption energy includes its forming again."]}}, "other_reactions": [{"equation": "MoCl₅ → MoCl₅*, with new covalent bonds", "r²SCAN+rVV10": {"reaction_energy_eV": -1.59}, "notes_on_the_results": {"doubts": ["At 400 °C its product mostly falls back."]}}], "notes_on_the_results": {"doubts": ["One of the face's protons moved to, or well towards, another atom under the bound molecule. The binding includes that, and no barrier to it was searched for."]}}}, "inhibitor_on_the_clean_surfaces": {"Mo(110)": {"cell": "1.12 nm², 64 atoms before the gas, 3×3 k-points and 570 eV", "whole_molecule": {"held_by": "8 bonds between its C and the face's Mo and 1 bond between its N and the face's Mo", "shortest_distances_Å": {"its C to the face's Mo": 2.16, "its N to the face's Mo": 2.3}, "its_most_stretched_bond": "C–C, by 6%", "bader_charge_of_the_bound_molecule_e": -1.14, "binding_energy_eV": {"r²SCAN+rVV10": -3.29, "rev-vdW-DF2": -2.98, "optB88-vdW": -2.78, "spread": "0.51 eV (16%)"}, "vibrations": "calculated", "desorption": {"log10_prefactor_per_second_at_400_C": 18.9, "log10_rate_constant_per_second": {"r²SCAN+rVV10": [-12.6, -5.5, -1.1], "rev-vdW-DF2": [-9.7, -3.3, 0.7], "optB88-vdW": [-7.7, -1.7, 2.0], "spread": [4.9, 3.8, 3.1]}}}, "fastest_reaction_by_r²SCAN+rVV10_at_400_C": {"equation": "FC₆H₄NH₂ → C₆H₅FN* + H*, by N–H scission", "doubts": ["Some of these results are doubtful; see the notes after them."], "sort": "scission of its N–H bond", "lengths_at_its_top_Å": {"N–H, parting": 1.41}, "bader_charge_of_the_gas's_atoms_at_its_end_e": -2.01, "barrier_eV": {"r²SCAN+rVV10": 0.9, "rev-vdW-DF2": 0.89, "optB88-vdW": 0.92, "spread": "0.03 eV (3%)"}, "top_eV": {"r²SCAN+rVV10": -2.38, "rev-vdW-DF2": -2.09, "optB88-vdW": -1.85, "spread": "0.53 eV (22%)"}, "vibrations": "calculated", "log10_prefactor_per_second_at_400_C": 13.5, "notes_on_the_results": {"doubts": ["Its reaction energy is that of a lower form of the product, to which no way was calculated."]}}, "log10_rate_of_the_fastest_reaction_per_site_per_second": {"r²SCAN+rVV10": [5.3, 5.3, 5.2], "rev-vdW-DF2": [5.3, 5.3, 5.2], "optB88-vdW": [5.3, 5.3, 5.2], "spread": [0.0, 0.0, 0.0]}, "other_reactions": [{"equation": "FC₆H₄NH₂ → C₆H₅FN* + H*, by C–H scission", "r²SCAN+rVV10": {"top_eV": -2.35}}]}, "Si₃N₄": {"cell": "1.16 nm², 105 atoms before the gas, 1×1 k-points and 570 eV", "whole_molecule": {"held_by": "2 hydrogen bonds between its H and the face's N", "shortest_distances_Å": {"its H to the face's N": 2.08}, "bader_charge_of_the_bound_molecule_e": -0.03, "binding_energy_eV": {"r²SCAN+rVV10": -0.89, "optB88-vdW": -1.01, "HSE06-D3(BJ)": -0.99, "ωB97M-V": -0.91}, "vibrations": "calculated", "desorption": {"log10_prefactor_per_second_at_400_C": 17.3, "log10_rate_constant_per_second": {"r²SCAN+rVV10": [11.6, 12.7], "rev-vdW-DF2": [10.5, 12.1, 13.0], "optB88-vdW": [8.9, 10.8, 12.0], "HSE06-D3(BJ)": [9.1, 10.9, 12.1], "ωB97M-V": [9.9, 11.6, 12.6]}}}, "fastest_reaction_by_r²SCAN+rVV10_at_400_C": {"equation": "NH₂* + FC₆H₄NH₂ → C₆H₅FN* + NH₃", "sort": "condensation of its N–H with the face's N–H group", "lengths_at_its_top_Å": {"N–H, parting": 1.68, "H–N, forming": 1.07, "Si–N, forming": 2.51}, "barrier_eV": {"r²SCAN+rVV10": 1.82, "rev-vdW-DF2": 1.71, "optB88-vdW": 1.76, "HSE06-D3(BJ)": 1.82, "ωB97M-V": 1.92, "spread": "0.21 eV (12%)"}, "top_eV": {"r²SCAN+rVV10": 0.93, "rev-vdW-DF2": 0.87, "optB88-vdW": 0.75, "HSE06-D3(BJ)": 0.83, "ωB97M-V": 1.02, "spread": "0.27 eV (29%)"}, "reaction_energy_with_the_by_product_in_the_gas_eV": {"r²SCAN+rVV10": -0.26, "rev-vdW-DF2": -0.24, "optB88-vdW": -0.33, "HSE06-D3(BJ)": -0.34, "ωB97M-V": -0.32, "spread": "0.10 eV (38%)"}, "desorption_barrier_of_the_by_product_eV": {"r²SCAN+rVV10": 0.52, "rev-vdW-DF2": 0.49, "optB88-vdW": 0.54, "HSE06-D3(BJ)": 0.52, "ωB97M-V": 0.51, "spread": "0.05 eV (10%)"}, "vibrations": "calculated and estimated", "log10_prefactor_per_second_at_400_C": 11.9}, "log10_rate_of_the_fastest_reaction_per_site_per_second": {"r²SCAN+rVV10": [-6.9, -7.7, -6.3], "rev-vdW-DF2": [-7.7, -7.3, -6.0], "optB88-vdW": [-6.2, -6.4, -5.2], "HSE06-D3(BJ)": [-6.1, -6.9, -5.7], "ωB97M-V": [-7.6, -7.9, -6.9], "spread": [1.7]}, "other_reactions": [{"equation": "FC₆H₄NH₂ → C₆H₅FN* + H*, by N–H scission, opening one of the face's Si–N bonds", "doubts": ["Some of these results are doubtful; see the notes after them."], "r²SCAN+rVV10": {"top_eV": 0.67}, "notes_on_the_results": {"doubts": ["At 400 °C its product mostly falls back.", "Another proposed path, which might be lower, came to nothing in DFT."]}}]}}, "inhibitor_layers": {"Mo(110)": {"form": "a layer of C₆H₅NF from FC₆H₄NH₂, held by N–Mo and C–Mo bonds (FC₆H₄NH₂ → C₆H₅NF* + ½ H₂)", "molecules_in_the_cell": 4, "molecules_per_nm2": 2.6, "height_Å": 3.3, "bonds_to_the_face": {"N–Mo": {"for_each_molecule": 2.0, "mean_Å": 2.19}, "C–Mo": {"for_each_molecule": 8.2, "mean_Å": 2.41}}, "share_of_the_face_hidden_from_above": 0.94, "widest_opening_from_above_Å": 1.2, "widest_opening_with_one_missing_Å": 4.7, "energy_of_adding_the_first_eV": {"r²SCAN+rVV10": -3.13, "rev-vdW-DF2": -2.84, "optB88-vdW": -2.65, "spread": "0.48 eV (15%)"}}, "Si₃N₄": {"no_layer": "No layer was built, since by r²SCAN+rVV10 the whole molecule leaves within a second even at 100 °C, and no reaction that was found would leave a lasting product within an hour at 1 kPa and up to 400 °C."}}, "precursor_on_a_full_layer": {"Mo(110)": {"cell": "1.54 nm², with 140 atoms in the slab and its layer, 2×2 k-points and a cutoff of 570 eV", "doubts": ["Some of these results are doubtful; see the notes after them."], "not_searched": ["No further reaction was searched, since in the learned potential the precursor reacts freely with the face itself."], "whole_molecule": {"held_by": "the charge that it has traded with the surface, with hydrogen bonding of its Cl to an inhibitor's H", "shortest_distances_Å": {"its Cl to an inhibitor's H": 2.49}, "height_of_its_Mo_above_the_undisturbed_layer's_highest_heavy_atom_Å": 1.3, "bader_charge_of_the_bound_molecule_e": -0.86, "binding_energy_eV": {"r²SCAN+rVV10": -2.01, "rev-vdW-DF2": -1.51, "optB88-vdW": -1.76, "spread": "0.50 eV (25%)"}, "vibrations": "estimated", "desorption": {"log10_prefactor_per_second_at_400_C": 16.8, "log10_rate_constant_per_second": {"r²SCAN+rVV10": [-1.2, 2.9, 5.4], "rev-vdW-DF2": [3.7, 6.6, 8.5], "optB88-vdW": [1.3, 4.8, 7.0], "spread": [4.9, 3.7, 3.1]}}}, "fastest_reaction_by_r²SCAN+rVV10_at_400_C": {"doubts": ["Some of these results are doubtful; see the notes after them."], "sort": "scission of its Mo–Cl bond", "lengths_at_its_top_Å": {"Mo–Cl, parting": 2.79}, "barrier_eV": "Its top lies below the bound state that is given.", "top_eV": {"r²SCAN+rVV10": -2.69, "rev-vdW-DF2": -1.88, "optB88-vdW": -2.25, "spread": "0.81 eV (30%)"}, "reaction_energy_eV": {"r²SCAN+rVV10": -3.08, "rev-vdW-DF2": -2.46, "optB88-vdW": -2.62, "spread": "0.62 eV (20%)"}, "vibrations": "from the clean face and estimated", "notes_on_the_results": {"doubts": ["A constrained structure stands in for its transition state, so its rate is rough.", "Its top is a structure with its reacting bonds held near the proposed lengths, since DFT's own scan from there met no smooth crest (a tenth of such scans rose by over 0.2 eV and then fell).", "The search moved inhibitors by up to 3.9 Å across the face, and the energies include that. No barrier to those moves was calculated, so the layer may block more than this shows.", "Other bonds changed too, or an inhibitor was pushed up, and the energies include that."]}}, "log10_rate_of_the_fastest_reaction_per_site_per_second": {"r²SCAN+rVV10": [4.1, 4.1, 3.7], "rev-vdW-DF2": [4.1, 3.3, 0.2], "optB88-vdW": [4.1, 3.9, 1.2], "spread": [0.0, 0.8]}, "other_reactions": [{"equation": "MoCl₅ → its products* (Mo–Cl parted)", "doubts": ["Some of these results are doubtful; see the notes after them."], "r²SCAN+rVV10": {"reaction_energy_eV": -2.7}, "notes_on_the_results": {"doubts": ["No barrier was found.", "That nothing hinders its way from the gas is the learned potential's finding alone.", "The search moved inhibitors by up to 3.9 Å across the face, and the energies include that. No barrier to those moves was calculated, so the layer may block more than this shows."]}}], "notes_on_the_results": {"doubts": ["The bound precursor is partly or wholly an ion, with no bond to the face or the layer. Such ions repel, so this binding holds only for about one to a cell, and doesn't show that they would fill the sites. No hybrid checked that transfer of charge, which semilocal functionals tend to overstate."]}}}, "precursor_on_a_layer_with_one_molecule_missing": {"Mo(110)": {"cell": "1.54 nm², with 127 atoms in the slab and its layer, 2×2 k-points and a cutoff of 570 eV", "not_searched": ["No further reaction was searched, since in the learned potential the precursor reacts freely with the face itself."], "whole_molecule": {"held_by": "bonding of its Mo to the face's Mo, bonding of its Cl to the face's Mo and hydrogen bonding of its Cl to an inhibitor's H", "shortest_distances_Å": {"its Cl to the face's Mo": 2.44, "its Mo to the face's Mo": 2.63}, "height_of_its_Mo_above_the_undisturbed_layer's_highest_heavy_atom_Å": -0.8, "bader_charge_of_the_bound_molecule_e": -1.78, "binding_energy_eV": {"r²SCAN+rVV10": -5.32, "rev-vdW-DF2": -4.75, "optB88-vdW": -4.62, "spread": "0.70 eV (13%)"}, "vibrations": "estimated", "desorption": {"log10_prefactor_per_second_at_400_C": 18.1, "log10_rate_constant_per_second": {"r²SCAN+rVV10": [-31.9, -20.8, -13.7], "rev-vdW-DF2": [-26.4, -16.5, -10.2], "optB88-vdW": [-25.1, -15.5, -9.4], "spread": [6.8, 5.3, 4.3]}}}, "fastest_reaction_by_r²SCAN+rVV10_at_400_C": {"equation": "MoCl₅ → its products* (Mo–Cl parted)", "doubts": ["Some of these results are doubtful; see the notes after them."], "sort": "the reaction of a pose as DFT relaxed it", "reaction_energy_eV": {"r²SCAN+rVV10": -5.58, "rev-vdW-DF2": -5.01, "optB88-vdW": -4.92, "spread": "0.66 eV (12%)"}, "vibrations": "estimated", "notes_on_the_results": {"doubts": ["No barrier was found on the path to its product, so its rate is an upper limit.", "That nothing hinders its way from the gas is the learned potential's finding alone."]}}, "log10_rate_of_the_fastest_reaction_per_site_per_second": {"r²SCAN+rVV10": [4.1, 4.1, 4.0], "rev-vdW-DF2": [4.1, 4.1, 4.0], "optB88-vdW": [4.1, 4.1, 4.0], "spread": [0.0, 0.0, 0.0]}, "other_reactions": [{"equation": "MoCl₅ → MoCl₄* + Cl*", "r²SCAN+rVV10": {"top_eV": -5.19, "reaction_energy_eV": -5.31}, "notes_on_the_results": {"doubts": ["At 400 °C its product mostly falls back."]}}]}}, "comparison": {"about": "These are calculated steps on ideal slabs, and no forecast of whether or where a film grows, even where the methods agree. A rule that we built on such steps called 22 of 50 published cases of selective deposition rightly (44%), where always saying “no selectivity” gets 25. What follows comes from the same states as the rates above. The precursor's uptake is how often an empty site gains it for at least a second. Where the bound molecule stays that long, every collision is assumed to count, less any that a calculated saddle before that state turns back. Otherwise it's the collisions times the chance of its likeliest reaction that leaves its central atom there. It has a range where a product can fall back or carry that atom off, or where the whole molecule, if it ignored its neighbours, would fill most sites but leaves within a second, as the further step that uses that state up takes a second or no time. Where r²SCAN+rVV10 has a by-product leave within that second, its calculated exit is the further step, and gives no range. By our own criterion the inhibitor stays where a lone molecule takes the layer's form within 100 s at 100 Pa, and then can't return to the gas within a second. A form that loses an H to a metal, or an acidic one to a bare metallic nitride's N or a metal's adsorbed O (whose hop to the metal is assumed), stays instead unless it's over 0.2 eV uphill in free energy, with that H adsorbed or gone as H₂ at 0.1 Pa, and always where we lack the H's energy. The layer is then taken to be complete, unless heat removes one of its molecules, or takes one over the top of a scission on a metal (other than a β hydrogen's), within a second, which may only thin it, and the precursor then has no rate. Nor has it where a form that wouldn't last crosses such a top, or loses one of two fragments other than H, sooner than it returns to the gas. Otherwise, where no form stays the surface is taken to be clean, though a few molecules may still break there, and where only another form does, whose layer wasn't calculated, the precursor has no rate. A layer is full by our own cut-off on what a further molecule gains, and a missing molecule's site is as it was before the inhibitor came. Further bonds, cross-links and reactions of a molecule's leftover ligands are left out, and only a few sorts of loss were searched. A form that has given off a by-product is assumed not to return, though on a hydroxylated oxide it might, by taking a neighbouring OH's proton.", "the_inhibitor's_fate": {"Mo(110)": {"note": "These leave out its decomposition, which has no calculated rate.", "r²SCAN+rVV10": ["stays unless it decomposes", "stays unless it decomposes", "stays unless it decomposes"], "rev-vdW-DF2": ["stays unless it decomposes", "stays unless it decomposes", "stays unless it decomposes"], "optB88-vdW": ["stays unless it decomposes", "stays unless it decomposes", "stays unless it decomposes"]}, "Si₃N₄": {"r²SCAN+rVV10": ["reacts too slowly to stay", "reacts too slowly to stay", "reacts too slowly to stay"], "rev-vdW-DF2": ["reacts too slowly to stay", "reacts too slowly to stay", "reacts too slowly to stay"], "optB88-vdW": ["reacts too slowly to stay", "reacts too slowly to stay", "reacts too slowly to stay"], "HSE06-D3(BJ)": ["reacts too slowly to stay", "reacts too slowly to stay", "reacts too slowly to stay"], "ωB97M-V": ["reacts too slowly to stay", "reacts too slowly to stay", "reacts too slowly to stay"]}}, "log10_of_the_precursor's_uptake_on_Mo(110)_over_that_on_Si₃N₄": {"without the inhibitor": {"r²SCAN+rVV10": [0.0, 0.1, 0.5], "rev-vdW-DF2": [0.0, 0.5, "0.4 to 1.4"], "optB88-vdW": [0.0, 0.0]}}, "at_400_C": {"the inhibitor": "By r²SCAN+rVV10, on Mo(110) the inhibitor stays unless it decomposes, and on Si₃N₄ it reacts too slowly to stay. On Mo(110) no rate is given for the layer's loss by heat or H₂. The film's own surface is like Mo(110), so in this model further doses of the inhibitor would fare on the film as they do there.", "without the inhibitor": "By r²SCAN+rVV10, on Mo(110) the precursor binds by 6.8 eV and stays, and is assumed to be taken up at every collision, which is an upper limit, as any barrier on its way in is left out. On Si₃N₄ the precursor is taken up by reacting (N–H* + MoCl₅ → N–MoCl₄* + HCl), at about 10^4 s⁻¹. On Si₃N₄ that uptake is an empty site's, but most sites hold the whole molecule, and so react at about 10^2 s⁻¹. Its calculated uptake is within tenfold on the two by all 3 methods. It's over 1 s⁻¹ on both by all 3 methods."}}, "run_times": {"about": "Measured hours of all the calculations that this pair draws on, most of which other records share. A card is a GPU.", "programs": ["dft", "dft", "PET-MAD-S 1.6.0", "simple-dftd3 1.7"], "r²SCAN+rVV10": {"core_hours": 1108.52}, "rev-vdW-DF2": {"core_hours": 157.7}, "optB88-vdW": {"core_hours": 137.18}, "HSE06-D3(BJ)": {"core_hours": 11.05, "card_hours": 0.07}, "ωB97M-V": {"core_hours": 56.46, "card_hours": 0.01}, "searches, and other runs": {"core_hours": 254.55, "card_hours": 0.17}}}